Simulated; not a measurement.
{"formula": "CaB4S7", "space_group": "Pmn2_1", "property": "point defect", "of": {"defect": "B on S's site", "site": ["S", "4b", 0.2402, 0.8385, 0.5111]}, "method": {"name": "r²SCAN supercell at one k-point, searched from several starting structures in PBEsol, corrected for its size, and set against HSE06's band edges", "program": "VASP 6.6.1, with our DFT code for the band edges and the permittivity, and pydefect 0.10.1 for the correction"}, "notes": ["The remaining notes are on the crystal's structure and ground state.", "The gap in r²SCAN is typically 20 to 30% too narrow, by our tests."], "caution": "Some of these results are doubtful; see the notes after them.", "structure": {"cell": {"a": 13.165, "b": 5.469, "c": 5.27}, "sites": [["Ca", "2a", 0, 0.1569, 0], ["B", "4b", 0.1228, 0.6694, 0.3721], ["B", "4b", 0.2475, 0.1744, 0.389], ["S", "2a", 0, 0.8238, 0.4878], ["S", "4b", 0.1232, 0.3328, 0.4668], ["S", "4b", 0.1255, 0.7124, 1.0106], ["S", "4b", 0.2402, 0.8385, 0.5111]], "relaxed_in": "r²SCAN", "starting_structure": "a calculated one from the Alexandria database"}, "values": {"host_band_gap_eV": 3.77, "stable_charges": [2, 1, -1, -2, -3], "further_charges_may_be_stable": true, "transition_levels": [{"charges": "+2/+1", "above_valence_band_eV": null, "below_conduction_band_eV": null}, {"charges": "+1/-1", "above_valence_band_eV": 1.14, "below_conduction_band_eV": 2.63}, {"charges": "-1/-2", "above_valence_band_eV": 3.01, "below_conduction_band_eV": 0.76}, {"charges": "-2/-3", "above_valence_band_eV": 3.73, "below_conduction_band_eV": 0.04}], "formation_energy_with_fermi_level_at_valence_band_top_eV": {"+2": null, "+1": 1.76, "0": 3.1, "-1": 4.05, "-2": 7.06, "-3": 10.79}, "formation_energy_with_fermi_level_in_mid_gap_eV": 2.16, "growth_for_these_energies": {"favours_the_defect": "most", "chemical_potentials_from_elements_at_0_K_eV": {"B": -0.38, "S": -0.58}, "in_equilibrium_with": ["the phases into which the crystal would decompose, in its place", "solid B₂S₃ from our own calculations", "solid BS from our own calculations"]}, "opposite_growth": {"chemical_potentials_from_elements_at_0_K_eV": {"B": -0.87, "S": -0.25}, "in_equilibrium_with": ["the phases into which the crystal would decompose, in its place", "solid B₂S₃ from our own calculations", "solid BS₂"], "adds_to_formation_energy_eV": 0.82}, "unpaired_electrons": {"+2": 1, "+1": 0, "-1": 0, "-2": 1, "-3": 0}, "capture_of_a_carrier": {"charge_before": 1, "captures": "electron", "zero_phonon_line_eV": 2.44, "relaxation_energy_eV": 1.36, "mean_phonon_energy_meV": 29, "huang_rhys_factor": 47.5, "classical_barrier_to_nonradiative_capture_eV": 0.21, "emission_peak_if_radiative_eV": 1.07, "emission_width_at_300_K_eV": 0.66}}, "ground_state": {"method": "r²SCAN", "program": "our DFT code", "energy_above_hull_meV_per_atom": 43, "magnetic_order": "none"}, "notes_on_the_results": {"notes": ["Charges from +3 to −3 were calculated, in a supercell of 96 atoms whose images lie 10.9 Å apart. There, at one mean-value k-point, away from Γ, VASP relaxed 24 defect structures with PBEsol, and then, with r²SCAN, the best at each charge that the defect held. A relaxation stops, often at its first step in the second functional, once it is predicted to gain under 4 meV more in the first or 8 meV in the second, and that gain is counted. One that runs out of steps may have up to 50 meV left. The size correction (after Kumagai and Oba) uses a static permittivity of 11.1 to 17.9 by axis. Of three sites it is on the one that is lowest at a charge of −3, by 1.89 and 2.09 eV in PBEsol. Its other charges were started only there, and on another site its levels may differ. Of the four sites that S has, only three were calculated.", "Aligned by the mean electrostatic potential, HSE06's valence-band top lies 0.44 eV below r²SCAN's, and its conduction-band bottom 0.23 eV above r²SCAN's, whose gap is 3.11 eV with the supercell's settings. Unless it is said below, a deep level stays put while those edges move, so its depth changes by that edge's shift.", "The level (+1/−1) takes more than one electron at once (negative U), and there the charge 0 lies 0.20 eV higher. It isn't clear whether one of its orbitals shifts with a band edge from r²SCAN to HSE06, which leaves its level (+3/+2) and its level (+2/+1) unsettled.", "At a charge of −3, it has 3 B at 1.67 to 1.70 Å, where S had 3 B at 1.94 to 2.00 Å, and one Ca atom has moved 0.9 Å towards the defect's site. At a charge of −2, with one unpaired electron and 50% of the atoms' spin on one B, it has 3 B at 1.72 Å, where S had 3 B at 1.94 to 2.00 Å, and lies 0.3 Å off the site. At a charge of −1, it has 3 B at 1.73 Å, where S had 3 B at 1.94 to 2.00 Å, and lies 0.4 Å off the site. At a charge of +1, it has 2 B at 1.65 to 1.70 Å and 1 S at 1.90 Å, where S had 3 B at 1.94 to 2.00 Å (of which 1 B is now 3.12 Å away), and lies 0.8 Å off the site. At a charge of +2, with one unpaired electron and 71% of the atoms' spin on three B and four S, it has 2 B at 1.74 to 1.81 Å and 1 S at 1.96 Å, where S had 3 B at 1.94 to 2.00 Å (of which 1 B is now 3.48 Å away), and lies 1.1 Å off the site, and one S atom has moved 0.9 Å towards the defect's site.", "These energies put the crystal 43 meV per atom above its competing phases of other formulas, so it is taken as level with them, which narrows the chemical potentials' range or fixes them.", "At a charge of +1 the defect can capture an electron from the conduction-band bottom, which frees 2.44 eV. The atoms then move, by 5.5 amu^½ Å in mass-weighted distance, and give 1.36 eV to phonons, so the emission peaks at 1.07 eV. Of that relaxation, 0.16 eV is the correction for the cell's size, mostly for the ions' polarisation beyond it. The motion and its forces are only those within the cell. By the forces that set off that motion, the phonons' mean energy is 29 meV, and so the Huang–Rhys factor is 48. That makes the band 0.47 eV wide at half its height in the cold, and 0.66 eV at 300 K. The two states' parabolas cross 0.21 eV up, which is the classical barrier to capture without light. Any error in HSE06's gap passes into these energies. This capture is at the level (+1/0), 1.34 eV above the valence-band top and 2.44 eV below the conduction-band bottom. That isn't among the levels above, since the state at a charge of 0 misses being stable by 0.20 eV where it comes nearest. In that state, with one unpaired electron and 62% of the atoms' spin on two B and two S, it has 3 B at 1.73 to 1.83 Å, where S had 3 B at 1.94 to 2.00 Å, and lies 0.4 Å off the site. Stiff modes rule the phonons' mean energy, so the Huang–Rhys factor is a lower bound. In our tests in GaN, this method's emission peaks were 0.15 to 0.9 eV too low.", "That near the conduction-band bottom, and at so high a charge, (−2/−3) may not lie in the gap at all, given the error of the correction for the cell's size.", "The energy at a charge of +3 turns on whether one of its orbitals shifts with a band edge from r²SCAN to HSE06, so neither that nor its levels are settled. A separate search, for the crystal's doping limits, found this defect lower, with a formation energy at the valence-band top of 0.63 eV at a charge of +3, though perhaps on another site. So a stable charge or a level may be missing or wrong here. Whether a charge more positive than +2 is stable isn't known, since that turns on an energy that this method can't give.", "These numbers aren't settled, and are only for information. With the Fermi level at the valence-band top, the formation energy came out at 1.06 eV at a charge of +3 and 1.27 eV at +2. Counted from the valence-band top, the runs put the level (+3/+2) at 0.21 eV and the level (+2/+1) at 0.49 eV.", "With the Fermi level less than 0.24 eV below the conduction-band bottom its energy is below zero, so it would form until it had pushed the Fermi level back.", "The level (−2/−3) lies inside r²SCAN's own conduction band, and would leave the gap if it moved with that edge to HSE06's. No charge more positive than +3 was calculated, though it may reach one, so a level may be missing, and the formation energy too high. Only the nearest neighbours are listed, so longer bonds may be left out. HSE06 often makes so wide a gap too narrow, by a few tenths of an eV or, in the widest, by over 2 eV, so levels may lie further from one edge or both than is given, and one just inside the true gap may be missed. The edges' error also passes into the formation energies of charged states, and of those with a shallow or localised carrier."], "on_the_method": {"known_error": "This sort of defect wasn't checked systematically, but donors' levels deeper than 0.1 eV were 0.4 eV from measured ones on average, and anion vacancies' 0.6 eV; formation energies were 0.5 eV off for Schottky and Frenkel pairs, nearly all in halides, and a like calculation of neutral oxygen vacancies was 0.8 eV off."}}, "run_times": {"this_property": ["Our DFT code, r²SCAN single point (24 atoms, 36 k-points): 22 s on 4 vCPUs (Intel Xeon).", "Our DFT code, HSE06 single point with band energies (24 atoms, 18 k-points, bands at 6 k-points): 99 s on 16 vCPUs (AMD EPYC).", "Our DFT code, r²SCAN single point with band energies (24 atoms, 64 k-points, bands at 4 k-points): 52 s on 4 vCPUs (Intel Xeon).", "Our DFT code, r²SCAN DFPT Γ-point phonons, permittivity and Born charges with their ground state (24 atoms, 36 k-points, further k-points of its own for the field's response): 71 s on 16 vCPUs (AMD EPYC).", "Our DFT code, r²SCAN DFPT Γ-point phonons with their ground state (24 atoms, 100 k-points): 90 s on 16 vCPUs (AMD EPYC).", "pydefect, finite-size charge corrections, 34 runs: 2 to 10 s each on 4 vCPUs (AMD EPYC), summing to 2.1 min.", "Its runs, timed or not, include those on the perfect crystal, and any on an element, but not those behind its hull of competing phases."]}}